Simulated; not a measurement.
{"formula": "TaNiRuIr", "space_group": "Pmmm", "property": "Mössbauer parameters", "of": {"nucleus": "99Ru"}, "method": {"name": "r²SCAN", "program": "dft", "known_error": "In our tests its isomer shifts missed 11 measured ones by 0.06 mm/s on average, of a range of 1.9."}, "notes": ["The parameters are for atoms at rest. Velocities are for the γ ray of 89.4 keV. The coupling is eQVzz, for the excited level's tabulated quadrupole moment Q of +231 mb (Stone, IAEA, INDC(NDS)-0833, 2021).", "The isomer shift is against Ru metal, from the density at the nucleus by a straight line that is fitted to the measured shifts of 11 sites. Four of those are complex ions, which we calculated in salts of our own choice. We haven't compared this nucleus's calculated couplings with measured ones.", "Spin–orbit coupling is left out, which can move the gradients at and beside Ta and Ir. In our tests it moved some heavy elements' by next to nothing, and Bi's in Bi₂Se₃ by over half."], "structure": {"cell": {"a": 3.69, "b": 3.831, "c": 3.916}, "sites": [["Ta", "1a", 0, 0, 0], ["Ni", "1g", 0, 0.5, 0.5], ["Ru", "1f", 0.5, 0.5, 0], ["Ir", "1d", 0.5, 0, 0.5]], "relaxed_in": "r²SCAN", "starting_structure": "a calculated one from the Alexandria database"}, "values": {"sites": {"Ru": {"isomer_shift_mm_per_s": -0.06, "quadrupole_coupling_mm_per_s": 0.42, "Vzz_1e21_V_per_m2": 5.47, "asymmetry": 0.33, "Vzz_axis": "along a"}}}, "ground_state": {"method": "r²SCAN", "program": "dft", "energy_above_hull_meV_per_atom": 7, "magnetic_order": "none"}, "notes_on_the_results": {"notes": ["By Löwdin's projections, Ru's d orbitals hold 7.37 electrons, and dxy + dx²−y² − (dxz + dyz)/2 − dz² is −0.06, with z along the axis of Vzz. These counts move charge from anions to cations, so they compare only between sites with like neighbours, and to about 0.03 electron. A positive imbalance makes Vzz more positive, but uneven p orbitals, which aren't counted, often outweigh it."]}, "run_times": {"this_property": ["r²SCAN single point with electric field gradients, 2 runs (4 atoms): 16 s (7,072 k-points) and 31 s (17,640 k-points) on 16 vCPUs (AMD EPYC).", "r²SCAN single point (4 atoms, 3,744 k-points): 40 s on 4 vCPUs (AMD EPYC).", "Together these used 15 vCPU-minutes."]}}